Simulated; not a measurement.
{"material": "amorphous Si₉₃Ti₇ oxide", "nominal_atomic_percent": {"O": 66.67, "Si": 31.0, "Ti": 2.33}, "how_its_cells_were_made": "The learned potential PET-MAD-S 1.6 cooled 6 melts of about 100 atoms (starting temperature 4300 to 4500 K) at 95 to 99 K/ps, with its pressure corrected to DFT's, to 45% of their starting temperature, and then to 300 K in a few ps. VASP, in r²SCAN+rVV10 without spin, then relaxed each glass's atoms and volume at 0 K. Springs kept the hot anions from pairing. So fast a quench leaves more disorder than a real glass has, and the composition may really crystallise or unmix.", "cell": "Number 4 of 6. One cell's values scatter about the glass's.", "atoms_in_the_cell": {"O": 66, "Si": 31, "Ti": 2}, "structure": {"method": "A learned potential's quench, last relaxed in r²SCAN+rVV10 by our DFT code.", "cubic_cell_side_angstrom": 11.233, "positions_angstrom": {"O": [[5.91, 0.57, 3.63], [9.72, 5.19, 10.33], [9.36, 7.04, 3.23], [3.78, 10.87, 4.41], [2.26, 2.51, 1.12], [5.92, 9.62, 5.25], [0.38, 5.82, 3.96], [1.01, 11.03, 8.13], [8.22, 4.95, 8.16], [3.92, 5.57, 10.87], [10.02, 10.0, 2.15], [8.1, 0.37, 2.51], [0.47, 3.81, 5.8], [10.07, 3.71, 3.65], [0.75, 9.67, 10.42], [8.77, 4.31, 5.7], [3.45, 0.51, 8.23], [6.02, 4.93, 1.22], [0.4, 7.76, 2.2], [5.36, 10.09, 9.16], [7.73, 5.04, 3.37], [1.39, 2.3, 7.86], [3.4, 2.14, 3.57], [8.36, 2.38, 7.49], [10.58, 5.44, 1.52], [10.46, 6.47, 8.19], [2.2, 8.16, 4.0], [5.51, 2.38, 8.27], [2.62, 6.02, 5.82], [5.29, 9.32, 2.75], [8.33, 9.6, 4.36], [4.81, 1.14, 10.4], [7.65, 8.84, 9.35], [10.29, 0.22, 4.01], [9.99, 8.95, 7.93], [8.16, 10.78, 7.58], [7.72, 8.39, 6.75], [1.38, 3.59, 3.3], [6.39, 3.88, 6.44], [7.72, 2.5, 4.03], [1.3, 10.29, 2.91], [10.07, 0.25, 9.51], [6.38, 3.35, 10.54], [7.35, 1.1, 9.78], [0.14, 1.11, 1.73], [10.54, 3.83, 8.22], [8.5, 3.84, 0.92], [2.45, 8.79, 1.2], [4.6, 7.04, 1.65], [1.62, 4.87, 7.92], [10.73, 7.41, 5.72], [11.02, 3.19, 0.24], [2.73, 7.81, 10.04], [7.08, 7.28, 4.59], [3.81, 3.93, 6.87], [5.38, 7.47, 9.7], [7.12, 7.41, 2.03], [2.25, 0.98, 5.88], [3.19, 10.37, 10.54], [1.28, 8.01, 7.17], [6.05, 9.04, 0.32], [6.49, 2.36, 1.73], [3.81, 6.18, 8.25], [1.08, 1.07, 10.5], [4.75, 1.8, 5.8], [3.61, 4.5, 2.12]], "Si": [[0.26, 4.19, 4.25], [11.17, 11.07, 2.67], [3.54, 1.18, 4.89], [9.04, 10.59, 3.33], [7.8, 6.66, 3.29], [7.04, 1.48, 2.97], [3.93, 6.76, 9.74], [7.91, 3.86, 6.99], [6.0, 2.01, 9.75], [5.75, 8.2, 1.68], [9.73, 5.15, 8.73], [4.18, 11.14, 9.55], [5.1, 2.98, 6.84], [0.82, 1.99, 0.57], [5.24, 10.37, 3.98], [2.73, 3.19, 2.52], [2.05, 0.87, 7.49], [0.69, 3.67, 7.41], [4.5, 5.48, 1.16], [1.64, 8.73, 2.6], [3.01, 5.29, 7.21], [6.13, 8.88, 9.94], [9.96, 4.39, 0.47], [8.54, 3.88, 4.17], [10.77, 6.52, 2.69], [6.89, 3.64, 0.82], [7.27, 8.74, 5.25], [0.4, 11.08, 9.64], [10.89, 7.75, 7.31], [2.24, 9.12, 10.86], [8.39, 9.23, 7.96]], "Ti": [[1.38, 7.3, 5.42], [8.65, 0.95, 8.57]]}}, "density": {"method": "The volume that VASP's r²SCAN+rVV10 gave after the learned potential's quench.", "known_error": "It was 4% from the measured density (root mean square) in 45 oxide glasses and dense films.", "g_per_cm3": 2.37}, "thermal_conductivity": {"method": "Calculated by the harmonic theory of Allen and Feldman, in r²SCAN+rVV10 without spin, by our plane-wave PAW DFT code. That relaxed the cell's atoms again at its volume, to 0.003 eV/Å, and found its force constants by perturbation theory, at 500 eV and Γ. They were interpolated to 4×4×4 wavevectors, with the long-ranged forces of the Born charges. A mode's diffusivity sums its couplings to the others by the heat flux, and we gave that sum's delta function a Gaussian's standard deviation of 1.5 meV, which is four spacings of the lower half of the modes. The modes have Bose–Einstein statistics, and the structure is frozen at every temperature. Anharmonicity, the long free paths of sound waves, any electrons' heat and a film's interfaces are left out.", "known_error": "It usually reads low, and it failed its check on films. For about 55 bulk oxide glasses at room temperature, it gave a median 0.8 of the measured value, and 0.65 to 1.1 for eight in ten. About a quarter of those were measured as diffusivities, which we multiplied by our own heat capacities. For 19 oxide and nitride films the median was 0.8 too, but that range was 0.5 to 1.6, and it predicted the changes between one laboratory's films no better than assuming none. In–Zn and In–Ga–Zn oxides read 0.45 to 0.75, and no oxide of Hf or Zr could be checked. Other temperatures are nearly unchecked, and the cold values can be much lower still, as Si₃N₄'s was at 100 K.", "at_300_k_w_per_m_k": 0.994, "along_x_y_and_z_at_300_k_w_per_m_k": [0.958, 1.06, 0.965], "by_temperature_w_per_m_k": {"100 K": 0.484, "150 K": 0.682, "200 K": 0.819, "250 K": 0.919, "300 K": 0.994, "400 K": 1.1, "500 K": 1.16, "600 K": 1.2}}, "dielectric_response": {"method": "Perturbation theory in r²SCAN+rVV10 by our DFT code, on a shifted 2×2×2 mesh, with the ions' part from the harmonic modes at Γ. One soft mode can dominate that part in a cell.", "known_error": "These weren't themselves checked against measurements. In 356 oxide cells both constants were a median 2% above those of a method in VASP, whose static constant erred by about 25% against measured oxides. That one was 1.6 to 1.8 times too high for five of nine films with much La or Zr, and only 0.4 to 0.6 of the four highest measured constants, those of Nb₂O₅, SrTa₂O₆, LaLuO₃ and a bismuth borate.", "electronic_dielectric_constant": 2.3, "static_dielectric_constant": 4.22, "mean_born_charges_e": {"O": -1.66, "Si": 3.3, "Ti": 3.52}}, "run_times": ["r²SCAN+rVV10 relaxation, perturbation theory with a field and Allen–Feldman sums in our DFT code (99 atoms): 461 s on 16 vCPUs (AMD EPYC)."]}